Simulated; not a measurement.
{"formula": "TlH2PO4", "space_group": "P-1", "property": "Bader charges", "method": {"name": "r²SCAN, with Bader's analysis of the density", "program": "our DFT code", "known_error": "In our tests on over 100 crystals, our DFT code's and VASP's mean charges of an element differed by 0.01 e in the median, and by about 0.3 e at most, in perchlorates, where our DFT code's match a calculation with all the electrons."}, "notes": ["Sites are numbered by element in the order of the structure's list, and are given only where an element's atoms differ by 0.05 e or more.", "A Bader charge is not an oxidation state: in a salt it's usually smaller, and in an alloy it also counts how the atoms share the space.", "Our own script averages the atoms' charges, and gives any maximum of the density on a bond between two like atoms of a non-metal or metalloid to those atoms.", "The values leave out spin–orbit coupling.", "The remaining notes are on the crystal's structure and ground state.", "The gap in r²SCAN is typically 20 to 30% too narrow, by our tests.", "With spin–orbit coupling a gap in r²SCAN is usually too narrow, so it needn't be nearer the real one than the gap without."], "caution": "The crystal's structure or ground state is in some doubt; see the notes after the results.", "structure": {"cell": {"a": 6.57, "b": 8.997, "c": 14.893, "alpha": 72.64, "beta": 88.34, "gamma": 90.14}, "sites": [["Tl", "2i", 0.2191, 0.4447, 0.1186], ["Tl", "2i", 0.2761, 0.424, 0.6258], ["Tl", "2i", 0.2156, 0.9326, 0.6304], ["Tl", "2i", 0.2775, 0.9389, 0.138], ["H", "2i", 0.0261, 0.7333, 0.4935], ["H", "2i", 0.0201, 0.7735, 0.9906], ["H", "2i", 0.2359, 0.128, 0.8205], ["H", "2i", 0.2396, 0.5575, 0.3169], ["H", "2i", 0.2517, 0.5841, 0.811], ["H", "2i", 0.256, 0.1089, 0.3131], ["H", "2i", 0.4727, 0.7375, 0.9891], ["H", "2i", 0.479, 0.7742, 0.4911], ["P", "2i", 0.2596, 0.803, 0.3761], ["P", "2i", 0.2537, 0.8258, 0.8737], ["P", "2i", 0.2652, 0.3011, 0.3767], ["P", "2i", 0.2698, 0.3285, 0.8783], ["O", "2i", 0.1199, 0.3568, 0.9505], ["O", "2i", 0.1121, 0.8618, 0.9517], ["O", "2i", 0.1187, 0.6861, 0.4525], ["O", "2i", 0.1092, 0.203, 0.4462], ["O", "2i", 0.1436, 0.7318, 0.8204], ["O", "2i", 0.1665, 0.4577, 0.3165], ["O", "2i", 0.1657, 0.2295, 0.8207], ["O", "2i", 0.1488, 0.9491, 0.3235], ["O", "2i", 0.3209, 0.489, 0.8012], ["O", "2i", 0.3459, 0.7118, 0.313], ["O", "2i", 0.3369, 0.9815, 0.8126], ["O", "2i", 0.3235, 0.2145, 0.3018], ["O", "2i", 0.4312, 0.7204, 0.9269], ["O", "2i", 0.4567, 0.3399, 0.4202], ["O", "2i", 0.4349, 0.8555, 0.4306], ["O", "2i", 0.4662, 0.2514, 0.9179]], "relaxed_in": "r²SCAN", "starting_structure": "a measured one from the Crystallography Open Database"}, "values": {"mean_charges_e": {"Tl": 0.85, "H": 0.67, "P": 3.87, "O": -1.51}, "charges_of_unlike_sites_e": {"O1": -1.54, "O2": -1.49, "O3": -1.5, "O4": -1.54, "O5": -1.53, "O6": -1.49, "O7": -1.49, "O8": -1.54, "O9": -1.48, "O10": -1.53, "O11": -1.53, "O12": -1.48, "O13": -1.5, "O14": -1.54, "O15": -1.5, "O16": -1.54}, "mean_basin_volumes_Å3": {"Tl": 31.2, "H": 1.2, "P": 2.9, "O": 17.1}}, "ground_state": {"method": "r²SCAN", "program": "our DFT code", "energy_above_hull_meV_per_atom": 0, "magnetic_order": "none"}, "notes_on_the_results": {"notes": ["The remaining notes are on the crystal's structure and ground state.", "The ground state's band edges weren't searched for again with spin–orbit coupling, so its gap with that may be too wide."]}, "run_times": {"this_property": ["Our DFT code, r²SCAN single point with Bader charges (64 atoms, 64 k-points): 73 s on 16 vCPUs (AMD EPYC)."]}}